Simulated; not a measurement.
{"formula": "ScCoCuGa", "space_group": "F-43m", "property": "Bader charges", "method": {"name": "r²SCAN, with Bader's analysis of the density", "program": "our DFT code", "known_error": "In our tests on over 100 crystals, our DFT code's and VASP's mean charges of an element differed by 0.01 e in the median, and by about 0.3 e at most, in perchlorates, where our DFT code's match a calculation with all the electrons."}, "notes": ["A Bader charge is not an oxidation state: in a salt it's usually smaller, and in an alloy it also counts how the atoms share the space.", "Our own script averages the atoms' charges, and gives any maximum of the density on a bond between two like atoms of a non-metal or metalloid to those atoms.", "Electrons between the atoms, as in an electride, count as an atom's unless the density has a maximum there.", "The remaining notes are on the crystal's structure and ground state.", "r²SCAN puts the magnetic metals Cr, Fe and Co too low in energy beside many of their compounds, so one that has been made can seem unstable, most of all where that element is among its competing phases.", "r²SCAN can give a metal moments that are too large, or that the real one lacks, and can choose the wrong order."], "structure": {"cell": {"a": 6.107}, "sites": [["Sc", "4a", 0, 0, 0], ["Co", "4c", 0.25, 0.25, 0.25], ["Cu", "4d", 0.75, 0.75, 0.75], ["Ga", "4b", 0.5, 0.5, 0.5]], "relaxed_in": "r²SCAN", "starting_structure": "a calculated one from the Open Quantum Materials Database"}, "values": {"mean_charges_e": {"Sc": 1.47, "Co": -0.56, "Cu": -0.64, "Ga": -0.27}, "mean_basin_volumes_Å3": {"Sc": 10.2, "Co": 15.5, "Cu": 15.3, "Ga": 16.0}}, "ground_state": {"method": "r²SCAN", "program": "our DFT code", "energy_above_hull_meV_per_atom": 72, "magnetic_order": "antiferromagnetic"}, "run_times": {"this_property": ["Our DFT code, r²SCAN single point with Bader charges (8 atoms, 768 k-points, spin-polarised): 86 s on 4 vCPUs (AMD EPYC)."]}}